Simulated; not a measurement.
{"step": "Mo(NH2)F2* + H* → Mo(NH2)F* + HF*", "face": "β-Mo₂N(001)", "about": "Part of a network of reactions for the thermal atomic layer deposition of Mo2N on itself. The slab was cut from the crystal at rev-vdW-DF2's lattice (a = 4.244, c = 7.987 Å), and is 10.3 Å thick, with its lowest 67% of atoms held and Mo and N outermost. In rev-vdW-DF2 it had the lowest surface energy of 12 endings with the film's own formula, of 8 low-index faces that aren't polar, each in its smallest cell. In rev-vdW-DF2's tests of this slab with Cl, CO and an adatom, a finer k-mesh than the energies' moved an energy of adsorption by up to 0.03 eV (1.3%), a wider cell (where the site was the same) by 0.01 eV (0.4%), and more held layers by 0.01 eV (0.6%), where the percentages are of those energies' mean size. In rev-vdW-DF2 3.5% of the bulk crystal's phonon modes are imaginary, down to 125i cm⁻¹, so it may distort, though this slab didn't. By that functional's static energies this ending would take up more N wherever the film is stable, so a lone fragment here binds to a face that would probably be partly covered. Vibrations are taken on a rigid slab, so by the reduced mass the stretch of a bond to one of its N, other than H's, can be a quarter or more too low. The film is taken to be this form of the crystal, though it may grow in another, or be amorphous.", "method": "Plane-wave PAW DFT in our DFT code. rev-vdW-DF2 made the structures and vibrations, from starts that learned potentials proposed, and r²SCAN+rVV10, optB88-vdW and RPBE are single points on those structures. optB88-vdW is close kin to rev-vdW-DF2, so their agreement shows little, and RPBE has no dispersion, so it binds large fragments too weakly. A star marks what is adsorbed. Each fragment is alone in its cell on a clean face, where a film that grows is crowded and rough. Energies are electronic, with no zero-point energy unless they say so. The slab is Mo72N36, with its lowest 72 atoms held, in a cell of 1.08 nm² by 27.5 Å, with a dipole correction. Its k-mesh is 2×2 shifted for structures and 3×3 shifted for energies, which are extrapolated from a Gaussian smearing of 0.2 eV. Each energy had a search for lower electronic states. rev-vdW-DF2's also tested for a magnet, and the other methods have spin only where it found one. Wavenumbers are with the slab held still, so by the reduced mass the stretch of a bond to one of its atoms is too low, by up to about half where that atom is much the lighter. Reactants and products are each at their lowest found, and apart, from runs that aren't among those timed here. Atoms count as bonded within 1.22 times the sum of their covalent radii plus 0.1 Å, and hollows of different stacking aren't told apart.", "search": "The learned potential PET-MAD began 36 scans and 80 guesses with the bonds half made, and refined the lowest, which it also tried at 24 other places. Another learned potential climbed from 32 copies of the lowest tops. DFT tried 1 of the lowest paths, and a lower one may exist. Moves between sites and conformers are taken to be faster than the step. One calculator jumped between all these structures, which is the likely cause of any warning on its trajectory's energy.", "known_errors": ["Against 15 barriers of small molecules on Ru, Rh, Ir and NiAl, derived from measurements (three are those of functionals that match molecular beams, one of them RPBE), the mean absolute error was 0.41 eV (46% of the mean size) in rev-vdW-DF2, 0.50 (55%) in r²SCAN+rVV10, 0.35 (39%) in optB88-vdW and 0.16 (18%) in RPBE. On average rev-vdW-DF2 put the 7 from the gas 0.56 eV (77%) too low, the 5 splittings on the surface 0.29 eV (31%) too low and the 3 recombinations 0.28 eV (22%) too high. In rev-vdW-DF2, 29 differences between them of over 0.2 eV (0.87 on average) were 58% off, and 86% had the right sign. So rev-vdW-DF2 missed our pass mark (0.2 eV and 25%, with differences under 50% off and 85% right in sign). RPBE met it. Trends between faces are barely tested. No measured case had a halogen, a precursor or a large ligand, or was on Mo or a silicide.", "In all 26 whole reactions that were checked against tabulated enthalpies (of metal halides, carbonyls and RuO₄), all four methods put the way from the gaseous precursor to the film too far uphill, by a mean 1.6 to 1.9 eV a molecule (47% to 57% of the mean size). Their spread doesn't show this error, and how it's shared among the steps is unknown.", "A random 162 steps were searched again on PET-MAD alone, about three times as hard and from another seed. In rev-vdW-DF2 its top was over 0.1 eV lower (about 14% of a typical barrier) in 24, and that much higher in 11. Only 10 of the lower ones were converged saddles that lead to the products, and those were at most 0.5 eV lower.", "As a test of the program alone, VASP made r²SCAN+rVV10 single points on the same structures for 1099 steps of smaller fragments without spin. Its barriers differed from our DFT code's by a mean 0.004 eV (0.6% of their mean size), and by at most 0.03."], "outcome": "The top is a saddle that was converged on DFT's forces, with a negative curvature along its mode. DFT relaxations from its two sides gave the structures before and after it. Those could stop at 0.05 eV/Å, so either may be a shelf and no true minimum.", "top_above_the_reactants_eV": {"rev-vdW-DF2": 1.64, "r²SCAN+rVV10": 1.74, "optB88-vdW": 1.62, "RPBE": 1.68, "range": "0.12 eV, 7% of their mean size (0.12 eV without RPBE)"}, "reaction_energy_eV": {"rev-vdW-DF2": 1.48, "r²SCAN+rVV10": 1.61, "optB88-vdW": 1.39, "RPBE": 1.37, "range": "0.24 eV, 16% of their mean size (0.22 eV without RPBE)", "signs": "agree"}, "rates": {"about": "By transition-state theory, at kT/h over the highest in free energy of the top and the two sides, with no tunnelling, diffusion or count of equivalent paths. Where two fragments meet, a constant is per site, and is to be multiplied by both coverages. The adsorbate's atoms vibrate harmonically on a rigid slab, with imaginary modes and those under 50 cm⁻¹ raised to that, which understates the entropy of what is loosely bound.", "°C": [200, 300, 400], "forward": {"rev-vdW-DF2_zero_point_change_to_the_top_eV": -0.07, "rev-vdW-DF2_prefactor_over_the_top_at_300_°C_per_s": "1.0e+13", "log10_rate_constant_per_s": {"rev-vdW-DF2": [-3.8, -0.8, 1.3], "r²SCAN+rVV10": [-4.9, -1.7, 0.5], "optB88-vdW": [-3.6, -0.7, 1.4], "RPBE": [-4.3, -1.2, 1.0], "range": [1.3, 1.0, 0.9], "range_without_RPBE": [1.3, 1.0, 0.9]}}, "backward": {"rev-vdW-DF2_zero_point_change_to_the_top_eV": -0.14, "rev-vdW-DF2_prefactor_over_the_top_at_300_°C_per_s": "2.5e+12", "log10_rate_constant_per_s": {"rev-vdW-DF2": [12.1, 12.2, 12.2], "r²SCAN+rVV10": [12.5, 12.5, 12.5], "optB88-vdW": [11.4, 11.6, 11.7], "RPBE": [10.5, 10.9, 11.1], "range": [2.0, 1.6, 1.4], "range_without_RPBE": [1.1, 0.9, 0.8]}}}, "in_rev-vdW-DF2": {"apart": {"Mo(NH2)F2*": "Mo to 4 Mo; F to 1 Mo; N to 1 Mo", "H*": "H to 4 Mo", "Mo(NH2)F*": "Mo to 4 Mo; F to 1 Mo; N to 1 Mo", "HF*": "F to 1 Mo"}, "along_the_path": {"before": {"eV_against_the_top_on_the_structures_mesh": -1.33, "parting_Mo1–F2_Å": 2.32, "forming_F2–H7_Å": 2.88, "bonded": "Mo to 4 Mo; F to 1 Mo (×2); N to 1 Mo; H to 4 Mo"}, "top": {"eV_against_the_top_on_the_structures_mesh": 0.0, "parting_Mo1–F2_Å": 3.47, "forming_F2–H7_Å": 1.15, "bonded": "Mo to 4 Mo; F to 1 Mo (×2); N to 1 Mo"}, "after": {"eV_against_the_top_on_the_structures_mesh": -0.04, "parting_Mo1–F2_Å": 3.46, "forming_F2–H7_Å": 1.0, "bonded": "Mo to 4 Mo; F to 1 Mo (×2); N to 1 Mo"}}, "at_the_top": {"bonds_to_the_slab_Å": {"Mo1–Mo(s)": [2.41, 2.74, 2.79, 2.81], "F2–Mo(s)": [2.32], "F3–Mo(s)": [2.16], "N4–Mo(s)": [2.16]}, "own_bonds_Å": {"Mo1–F3": 2.01, "Mo1–N4": 2.06, "N4–H5": 1.03, "N4–H6": 1.03, "F2–H7": 1.15}, "bader_charge_e": -0.91, "bader_charges_e": {"Mo1": 0.7, "F2": -0.73, "F3": -0.69, "N4": -1.19, "H5": 0.37, "H6": 0.36, "H7": 0.27}, "work_function_eV": {"clean": 4.15, "with_it": 3.94}, "d_band_centre_of_the_bonded_atoms_when_clean_eV": -0.3, "largest_move_of_a_slab_atom_Å": 0.22, "wavenumbers_cm-1": "635i 111 114 123 162 183 198 211 277 377 415 488 515 548 603 693 702 739 1473 3312 3395", "structure_Å": "Mo1 0.00 0.00 1.47; F2 2.46 -2.44 1.70; F3 -1.32 -1.47 1.82; N4 1.50 1.36 1.85; H5 2.37 1.02 2.29; H6 1.26 2.28 2.23; H7 3.14 -3.09 1.03; Mo(s) -1.39 -1.61 -0.33; Mo(s) 1.64 1.42 -0.31; Mo(s) -1.26 1.29 -0.13; Mo(s) 1.55 -1.51 -0.21"}}, "run_times": ["a search for a fragment's poses with the learned potential PET-MAD (114 atoms): 653 s on 16 vCPUs (AMD EPYC).", "a search for a step's saddles with the learned potential PET-MAD (115 atoms): 5,126 s on 16 vCPUs (Intel Xeon).", "rev-vdW-DF2 search for a saddle and its ends in our DFT code, with the learned potential PET-MAD choosing the steps (115 atoms): 798 s on 16 vCPUs (Intel Xeon).", "rev-vdW-DF2 relaxation of a slab in our DFT code (108 atoms): 56 s on 16 vCPUs (AMD EPYC).", "rev-vdW-DF2 single point on a slab in our DFT code, with a search for lower electronic states, 3 runs (108 to 115 atoms): 31 to 1,487 s each on 16 vCPUs (AMD EPYC, Intel Xeon).", "r²SCAN+rVV10 single point on a slab in our DFT code, with a search for lower electronic states, 2 runs (108 to 115 atoms): 227 to 311 s each on 16 vCPUs (AMD EPYC, Intel Xeon).", "optB88-vdW single point on a slab in our DFT code, with a search for lower electronic states, 2 runs (108 to 115 atoms): 95 to 209 s each on 16 vCPUs (Intel Xeon).", "RPBE single point on a slab in our DFT code, with a search for lower electronic states, 2 runs (108 to 115 atoms): 72 to 122 s each on 16 vCPUs (AMD EPYC, Intel Xeon).", "searches for saddles and their ends with a learned potential, and not DFT (115 atoms): 18 s on one shared H100.", "rev-vdW-DF2 force constants of an adsorbate by finite differences in our DFT code, 2 runs (115 atoms): 828 to 964 s each on 16 vCPUs (Intel Xeon)."]}